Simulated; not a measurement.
{"material": "amorphous SiO₂/largely crystalline HfO₂ with an oxide layer of 75% Nd and 25% In", "family": "dipole layers between amorphous silica and largely crystalline hafnia", "design": {"dopant": "In", "codopant": "Nd", "share": 75}, "added_cations_1e14_per_cm2": {"In": 1.81, "Nd": 5.44}, "method": "Learned potentials made this structure. NEP89 quenched the two films, and PET-MAD relaxed them, and then, with every mass set to 25 u, melted the middle of the stack at 5000 K, held it at 3200 K for 4.5 ps, cooled it to 1400 K in 9 ps and then to 100 K, and relaxed it. r²SCAN in our DFT code at 500 eV (PAW, Γ point, dipole correction) then relaxed it for up to 12 steps, towards 0.12 eV/Å. Atoms tagged 0 stayed where the potentials put them, and those tagged 2 moved as one body. The undoped stacks' and crystalline oxides' values were calculated beforehand in our DFT code, with the same PAW files. A threshold shift is the vacuum step of a blank, which is the same stack with a layer of HfO₂, less this stack's. The learned potential is poor for open 4f shells, so it melted La in place of Nd, and only the DFT relaxation tells the two apart. There Nd is trivalent, with its 4f electrons held in the core, so their levels are left out of the gap.", "check_against_measurements": "This method missed its check: for six elements, differences between mean shifts were 0.32 V off, where 0.25 was allowed and predicting no change gives 0.44. That supports a large change's direction, and not its size. The other quantities are unchecked. No measured shift was compared for In. No measured shift was compared for Nd.", "limits": "There is no silicon channel, gate metal or fixed charge, and the layer was put at the interface by hand. The potentials have no explicit long-range electrostatics. PET-MAD's energies favour large dipoles more than r²SCAN's do, so it probably exaggerates differences between layers. The slab's free faces can set its gap. The melt's height is fixed by an assumed volume for each oxide, which the added thickness mostly repeats.", "note": "This is one small glass. Its step scatters from glass to glass by 0.6 to 1.2 V, depending on the layer, so only the mean of many is a prediction. A state's shares are as our DFT code divides it among the atoms, and another division would give other shares.", "caution": "Some of these results are doubtful; see the notes after them.", "zero_of_the_shifts": "The blank only adds HfO₂ to HfO₂, which should shift nothing, yet its vacuum step lies 0.26 ± 0.05 V from that of the stack with no layer, for an unknown cause. So the zero of these shifts is unsure by about that much, and those from the blank were mostly more negative than the measured ones.", "threshold_shift_of_all_cells_V": {"mean": -0.506, "standard_error": 0.07, "cells": 128, "mean_from_the_stack_with_no_layer": -0.242}, "r2SCAN": {"vacuum_step_hafnia_less_silica_eV": -1.544, "slab_gap_eV": 3.823, "highest_filled_state_shares": {"O": 0.95, "Si": 0.02, "Hf": 0.01, "Nd": 0.01, "In": 0.0}, "lowest_empty_state_shares": {"O": 0.55, "Si": 0.02, "Hf": 0.15, "Nd": 0.02, "In": 0.27}, "threshold_shift_V": -0.233, "largest_force_left_eV_per_angstrom": 0.036, "dopants": {"In": {"effective_coordination_number": 3.92, "oxygen_bond_angstrom": 2.073, "share_of_its_oxygens_on_Si": 0.14, "share_of_its_oxygens_on_Hf": 0.57}, "Nd": {"effective_coordination_number": 5.47, "oxygen_bond_angstrom": 2.377, "share_of_its_oxygens_on_Si": 0.62, "share_of_its_oxygens_on_Hf": 0.42}}, "Si_O_Si_bridges": 40, "oxygens_on_one_Si": 16, "O_O_bonds": 0}, "structure_from_the_learned_potentials": {"cell_angstrom": [10.5, 10.5, 30.0], "elements": "O O Si O Si Si Si O O O O Si O O O O O O O Si O Si O Si O Si Si O O Si O Si O O O O O Si O O Si O Si Si O O Si O O O O Si Si O O O Si O Si O O O O O O O O Si O Si Si O O O O O Hf O O Hf Hf Hf O O Hf O O O O O Hf O O Hf Hf Hf Hf O O O O O Hf O Hf O O O Hf O O O O O O O Hf Hf Hf Hf Hf O Hf Hf O O O O O O Hf O O Hf O O O Hf O O Hf O O O O Nd O In O Nd O Nd O O O O Nd Nd O O In O Nd O", "tags": "10101110010010010110101010010010010000111011101000000100111001110110001011212111111121122221121212111121122121122222111111212111111121111221111111111111111111111111", "positions_angstrom": [[3.604, 1.297, 10.126], [4.858, 1.587, 7.792], [4.913, 6.723, 9.708], [4.294, 5.002, 6.87], [3.715, 2.65, 13.303], [4.755, 0.828, 11.172], [4.996, 10.317, 15.496], [9.667, 4.363, 6.274], [8.791, 8.791, 8.418], [0.149, 8.953, 16.287], [9.619, 6.216, 7.938], [8.195, 3.984, 6.895], [1.944, 6.197, 12.134], [8.882, 0.385, 5.323], [7.023, 5.058, 6.539], [10.275, 3.702, 10.556], [2.601, 3.229, 6.058], [6.228, 0.745, 10.463], [7.875, 2.75, 10.94], [2.325, 1.642, 6.159], [2.167, 2.698, 18.344], [7.65, 1.052, 6.169], [4.053, 0.907, 16.231], [9.894, 7.629, 8.674], [4.281, 9.968, 11.79], [5.708, 5.776, 7.127], [1.197, 8.036, 6.398], [9.794, 6.023, 12.567], [0.794, 8.129, 7.996], [0.125, 5.529, 6.844], [6.756, 6.195, 12.936], [8.999, 10.402, 8.424], [2.305, 1.253, 7.762], [4.189, 6.461, 13.335], [0.942, 1.291, 5.417], [7.701, 0.554, 7.721], [5.988, 5.991, 8.714], [3.509, 1.893, 8.669], [5.695, 7.667, 10.798], [8.214, 7.838, 11.503], [3.438, 5.603, 12.181], [0.524, 9.231, 5.546], [6.725, 7.538, 12.062], [7.268, 10.198, 13.702], [2.394, 1.859, 13.7], [8.339, 3.732, 8.492], [1.389, 5.45, 16.588], [3.242, 3.494, 8.679], [4.696, 9.592, 7.235], [5.389, 7.23, 6.465], [7.774, 2.646, 6.116], [4.857, 0.524, 6.534], [4.173, 8.086, 7.143], [8.26, 5.36, 10.528], [3.883, 7.493, 8.636], [3.593, 0.827, 5.55], [8.766, 3.868, 10.061], [10.279, 1.1, 16.347], [9.156, 6.541, 11.204], [1.544, 5.079, 7.504], [6.196, 0.616, 5.636], [7.876, 0.591, 12.479], [9.353, 3.539, 14.054], [10.22, 7.247, 10.202], [0.556, 6.672, 5.778], [8.892, 0.463, 9.964], [4.846, 2.023, 12.285], [10.387, 0.167, 5.903], [2.803, 8.039, 6.282], [2.924, 4.26, 7.274], [7.733, 1.114, 10.922], [10.269, 0.291, 7.514], [4.966, 2.799, 21.412], [8.434, 1.043, 21.863], [6.036, 4.539, 22.853], [2.351, 10.22, 18.093], [1.761, 6.285, 23.83], [4.99, 6.314, 21.22], [4.937, 3.139, 17.75], [1.361, 6.271, 20.02], [4.18, 6.496, 18.994], [3.606, 1.342, 18.231], [7.505, 2.625, 16.197], [8.453, 8.116, 21.889], [9.446, 1.037, 23.608], [2.965, 7.845, 19.926], [3.05, 1.026, 20.18], [6.034, 1.038, 22.86], [8.232, 2.786, 23.954], [3.091, 8.037, 23.791], [6.924, 6.291, 22.235], [7.596, 9.745, 20.252], [8.191, 6.96, 15.518], [1.761, 9.782, 23.834], [3.98, 8.06, 21.952], [6.925, 2.788, 22.235], [6.855, 2.553, 18.074], [8.23, 6.281, 23.95], [4.541, 6.114, 17.086], [1.918, 6.124, 18.036], [10.038, 9.829, 19.02], [3.211, 4.92, 19.995], [9.448, 4.537, 23.595], [2.483, 4.403, 16.002], [1.373, 2.741, 20.112], [3.087, 1.035, 23.781], [0.01, 2.779, 22.892], [6.179, 4.993, 15.43], [6.924, 9.789, 22.238], [8.415, 4.4, 21.878], [2.479, 6.328, 21.97], [8.23, 9.783, 23.961], [0.009, 6.284, 22.894], [0.008, 9.783, 22.903], [6.034, 8.039, 22.862], [0.721, 4.532, 24.668], [3.993, 4.544, 21.919], [4.048, 1.037, 21.965], [6.417, 9.558, 18.541], [8.92, 4.505, 19.909], [9.14, 9.973, 16.79], [4.679, 3.188, 14.482], [9.446, 8.037, 23.604], [8.989, 8.02, 19.883], [3.089, 4.539, 23.78], [0.465, 8.038, 20.495], [10.433, 4.647, 16.89], [2.5, 9.679, 21.917], [7.728, 6.299, 20.363], [7.481, 2.726, 20.126], [4.456, 4.262, 16.202], [4.988, 9.786, 21.387], [0.721, 1.037, 24.677], [9.091, 0.977, 19.912], [1.163, 9.328, 13.688], [9.899, 2.728, 19.28], [0.469, 4.565, 20.567], [1.76, 2.784, 23.828], [0.72, 8.031, 24.675], [8.129, 8.405, 17.986], [1.566, 9.783, 19.899], [7.817, 4.456, 18.178], [9.83, 6.291, 19.007], [2.488, 2.893, 21.929], [3.209, 4.009, 12.487], [1.75, 0.084, 15.489], [1.016, 6.464, 15.406], [8.757, 6.056, 17.172], [5.531, 0.868, 18.748], [2.942, 8.501, 12.703], [4.011, 9.219, 14.821], [10.055, 7.755, 14.254], [8.391, 9.833, 14.813], [5.499, 7.95, 19.048], [8.012, 0.767, 18.123], [5.964, 9.496, 16.531], [5.836, 7.199, 15.144], [7.057, 3.863, 13.726], [6.032, 0.487, 14.407], [4.103, 5.711, 10.677], [9.55, 2.954, 16.019], [0.555, 0.935, 20.629], [0.652, 4.123, 12.63], [6.571, 8.783, 13.164]]}, "structure_after_r2SCAN": {"cell_angstrom": [10.5, 10.5, 30.0], "elements": "O O Si O Si Si Si O O O O Si O O O O O O O Si O Si O Si O Si Si O O Si O Si O O O O O Si O O Si O Si Si O O Si O O O O Si Si O O O Si O Si O O O O O O O O Si O Si Si O O O O O Hf O O Hf Hf Hf O O Hf O O O O O Hf O O Hf Hf Hf Hf O O O O O Hf O Hf O O O Hf O O O O O O O Hf Hf Hf Hf Hf O Hf Hf O O O O O O Hf O O Hf O O O Hf O O Hf O O O O Nd O In O Nd O Nd O O O O Nd Nd O O In O Nd O", "tags": "10101110010010010110101010010010010000111011101000000100111001110110001011212111111121122221121212111121122121122222111111212111111121111221111111111111111111111111", "positions_angstrom": [[3.524, 1.262, 10.104], [4.858, 1.587, 7.792], [4.929, 6.746, 9.689], [4.294, 5.002, 6.87], [3.562, 2.677, 13.213], [4.631, 0.719, 11.155], [4.719, 10.336, 15.291], [9.667, 4.363, 6.274], [8.791, 8.791, 8.418], [-0.002, 9.001, 16.109], [9.619, 6.216, 7.938], [8.195, 3.984, 6.895], [1.892, 6.224, 11.923], [8.882, 0.385, 5.323], [7.023, 5.058, 6.539], [10.19, 3.683, 10.596], [2.601, 3.229, 6.058], [6.126, 0.69, 10.473], [7.74, 2.763, 10.884], [2.325, 1.642, 6.159], [1.902, 2.855, 18.11], [7.65, 1.052, 6.169], [3.775, 0.942, 15.998], [9.894, 7.629, 8.674], [4.122, 9.83, 11.678], [5.708, 5.776, 7.127], [1.197, 8.036, 6.398], [9.782, 6.068, 12.564], [0.794, 8.129, 7.996], [0.125, 5.529, 6.844], [6.61, 6.214, 12.86], [8.999, 10.402, 8.424], [2.305, 1.253, 7.762], [4.014, 6.453, 13.316], [0.942, 1.291, 5.417], [7.701, 0.554, 7.721], [5.988, 5.991, 8.714], [3.509, 1.893, 8.669], [5.736, 7.726, 10.709], [8.217, 7.856, 11.578], [3.361, 5.608, 12.084], [0.524, 9.231, 5.546], [6.682, 7.571, 12.018], [7.112, 10.254, 13.641], [2.192, 1.979, 13.648], [8.339, 3.732, 8.492], [1.142, 5.613, 16.342], [3.242, 3.494, 8.679], [4.696, 9.592, 7.235], [5.389, 7.23, 6.465], [7.774, 2.646, 6.116], [4.857, 0.524, 6.534], [4.173, 8.086, 7.143], [8.224, 5.385, 10.522], [3.883, 7.493, 8.636], [3.593, 0.827, 5.55], [8.696, 3.871, 10.073], [10.172, 1.175, 16.183], [9.133, 6.55, 11.202], [1.544, 5.079, 7.504], [6.196, 0.616, 5.636], [7.776, 0.637, 12.449], [9.244, 3.604, 13.922], [10.19, 7.266, 10.204], [0.556, 6.672, 5.778], [8.828, 0.473, 9.962], [4.658, 1.909, 12.278], [10.387, 0.167, 5.903], [2.803, 8.039, 6.282], [2.924, 4.26, 7.274], [7.631, 1.123, 10.882], [10.269, 0.291, 7.514], [4.653, 2.974, 21.155], [8.116, 1.214, 21.626], [5.712, 4.709, 22.607], [2.066, 10.364, 17.848], [1.438, 6.455, 23.584], [4.679, 6.485, 20.995], [4.68, 3.259, 17.489], [1.054, 6.42, 19.763], [3.864, 6.706, 18.736], [3.328, 1.481, 17.977], [7.366, 2.786, 15.954], [8.114, 8.268, 21.657], [9.123, 1.207, 23.362], [2.644, 8.044, 19.688], [2.753, 1.179, 19.925], [5.711, 1.208, 22.614], [7.909, 2.956, 23.709], [2.767, 8.207, 23.546], [6.6, 6.461, 21.989], [7.317, 9.914, 20.024], [7.955, 7.13, 15.323], [1.438, 9.952, 23.588], [3.664, 8.235, 21.711], [6.601, 2.958, 21.99], [6.605, 2.678, 17.804], [7.907, 6.451, 23.704], [4.282, 6.322, 16.844], [1.649, 6.334, 17.778], [9.779, 9.977, 18.783], [2.918, 5.122, 19.741], [9.124, 4.707, 23.349], [2.233, 4.534, 15.808], [1.078, 2.871, 19.856], [2.763, 1.205, 23.535], [-0.314, 2.949, 22.646], [6.02, 5.111, 15.384], [6.601, 9.959, 21.992], [8.094, 4.551, 21.634], [2.161, 6.493, 21.727], [7.906, 9.953, 23.715], [-0.315, 6.454, 22.648], [-0.315, 9.953, 22.657], [5.71, 8.209, 22.616], [0.398, 4.702, 24.422], [3.673, 4.722, 21.674], [3.73, 1.215, 21.725], [6.153, 9.688, 18.29], [8.635, 4.639, 19.68], [9.042, 10.057, 16.68], [4.539, 3.289, 14.352], [9.123, 8.207, 23.358], [8.689, 8.142, 19.667], [2.765, 4.709, 23.534], [0.154, 8.184, 20.274], [10.194, 4.819, 16.685], [2.185, 9.855, 21.68], [7.43, 6.444, 20.13], [7.191, 2.852, 19.875], [4.217, 4.443, 15.996], [4.668, 9.963, 21.156], [0.397, 1.207, 24.431], [8.791, 1.126, 19.685], [0.932, 9.393, 13.455], [9.61, 2.868, 19.015], [0.18, 4.705, 20.328], [1.436, 2.954, 23.582], [0.396, 8.201, 24.429], [7.862, 8.541, 17.788], [1.286, 9.923, 19.648], [7.523, 4.586, 17.97], [9.54, 6.422, 18.788], [2.178, 3.052, 21.682], [3.085, 4.015, 12.351], [1.551, 0.118, 15.242], [0.809, 6.57, 15.112], [8.461, 6.14, 16.934], [5.255, 0.991, 18.473], [2.705, 8.432, 12.613], [3.728, 9.259, 14.596], [9.805, 7.9, 14.106], [8.229, 9.919, 14.749], [5.199, 8.138, 18.898], [7.751, 0.903, 17.866], [5.626, 9.46, 16.327], [5.621, 7.28, 14.967], [6.944, 3.944, 13.734], [5.832, 0.513, 14.292], [4.17, 5.716, 10.668], [9.452, 3.027, 15.88], [0.246, 1.079, 20.399], [0.586, 4.173, 12.598], [6.465, 8.816, 13.106]]}, "notes_on_the_results": {"known_limit": "Where our DFT code holds a lanthanide's 4f shell in the core, it uses pslibrary's PAW files with an added f projector. That projector was set by agreement with VASP, so a repeat in VASP isn't wholly independent. "}, "run_times": ["melt and quench of 2 cells with the learned potential PET-MAD, 64 runs (164 atoms): 2,383 to 6,488 s each on 4 vCPUs (AMD EPYC, Intel Xeon).", "r²SCAN relaxation in our DFT code, 128 runs (164 atoms): 178 to 1,226 s each on 16 vCPUs (AMD EPYC, Intel Xeon).", "HSE06 single point in our DFT code, 4 runs (164 atoms): 500 to 1,017 s each on 16 vCPUs (AMD EPYC, Intel Xeon)."]}